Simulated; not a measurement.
{"formula": "Sr2Pd3GeSb4", "space_group": "P-4m2", "property": "relaxed structure and formation energy", "method": {"name": "r²SCAN", "program": "dft", "known_error": "On compounds other than oxides and halides in our tests, it missed measured formation enthalpies by 0.06 eV per atom and volumes by 1.6% on average. Its competing phases and elements may have used any of our builds. Put on one zero, their energies agreed within 0.13 meV per atom in nine of ten, but about one magnetic run in fifty ended in another state."}, "notes": ["A learned potential took the relaxation's first steps, and DFT finished it. No distortion of lower symmetry was looked for, except any that an order of spins or orbitals brings, so the crystal may be unstable against one.", "The values with spin–orbit coupling rest on a further run, with no atom moved. All the others leave it out.", "The hull is built from a list of measured and predicted phases of these elements, in the same method. Most of those were relaxed by a learned potential and then loosely by DFT, which in a few left the potential's cell as it was.", "In our tests the cohesive energies of 22 transition metals missed by 0.4 eV per atom on average, and a compound carries its elements' errors in proportion.", "The states at the Fermi level are averaged over about 0.1 eV.", "A label such as Pd1 counts that element's sites, in the structure's order.", "Our list of phases has no other structure of this formula, so none was compared."], "values": {"formation_energy_eV_per_atom": -0.668, "energy_above_hull_meV_per_atom": 76, "cohesive_energy_eV_per_atom": 3.66, "band_gap_eV": 0.0, "states_at_fermi_level_per_eV_per_atom": 0.34, "unenhanced_sommerfeld_coefficient_mJ_per_K2_per_mol_of_atoms": 0.8, "density_g_per_cm3": 7.21, "volume_Å3_per_atom": 24.27, "magnetic_order": "none", "formation_energy_with_spin_orbit_eV_per_atom": -0.665, "band_gap_with_spin_orbit_eV": 0.0, "states_at_fermi_level_with_spin_orbit_per_eV_per_atom": 0.34, "dimensions_of_bonding": 3, "is_polar": false, "nearest_neighbours_Å": {"Pd–Sb": 2.63, "Ge–Sb": 2.77, "Sr–Pd": 3.58}, "neighbours": {"Sr": "6 Pd (2 at 3.58 and 4 at 3.64 Å), 2 Ge at 3.58 Å and 8 Sb (4 at 3.58 and 4 at 3.60 Å) [1 more Sb at 4.07 Å]", "Pd1": "4 Sb at 2.77 Å, 4 Ge at 3.37 Å and 4 Sr at 3.58 Å", "Pd2": "5 Sb (1 at 2.63 and 4 at 2.72 Å) and 4 Sr at 3.64 Å", "Ge": "4 Sb at 2.77 Å, 4 Pd at 3.37 Å and 4 Sr at 3.58 Å", "Sb1 and Sb2": "4 Pd at 2.72 Å, 4 Sb at 3.37 Å and 4 Sr at 3.58 Å", "Sb3": "3 Pd (1 at 2.63 and 2 at 2.77 Å), 2 Ge at 2.77 Å and 4 Sr at 3.60 Å [1 more Sr at 4.07 Å]"}, "lowest_mixture_of_other_formulas": [{"formula": "SrPd2Sb2", "space_group": "P4/nmm", "share_of_atoms": 0.714, "formation_energy_eV_per_atom": -0.828, "structure_is_from": "the Materials Project"}, {"formula": "Sr2Sb3", "space_group": "P2_1/c", "share_of_atoms": 0.143, "formation_energy_eV_per_atom": -0.964, "structure_is_from": "the Materials Project"}, {"formula": "Ge", "share_of_atoms": 0.1}, {"formula": "PdSb2", "space_group": "Pa-3", "share_of_atoms": 0.043, "formation_energy_eV_per_atom": -0.344, "structure_is_from": "the Materials Project"}], "energy_above_that_mixture_meV_per_atom": 76}, "structure": {"cell": {"a": 4.767, "c": 10.679}, "sites": [["Sr", "2g", 0, 0.5, 0.2496], ["Pd", "1a", 0, 0, 0], ["Pd", "2g", 0, 0.5, 0.6217], ["Ge", "1b", 0.5, 0.5, 0], ["Sb", "1c", 0.5, 0.5, 0.5], ["Sb", "1d", 0, 0, 0.5], ["Sb", "2g", 0, 0.5, 0.868]], "relaxed_in": "r²SCAN", "before_relaxation": {"source": "a calculated one from the Alexandria database", "space_group": "P-4m2", "cell": {"a": 4.782, "c": 10.841}, "sites": [["Sr", "2g", 0, 0.5, 0.2488], ["Pd", "1a", 0, 0, 0], ["Pd", "2g", 0, 0.5, 0.6231], ["Ge", "1b", 0.5, 0.5, 0], ["Sb", "1c", 0.5, 0.5, 0.5], ["Sb", "1d", 0, 0, 0.5], ["Sb", "2g", 0, 0.5, 0.8666]]}}, "notes_on_the_results": {"notes": ["The formation energy is relative to fcc Sr (ferromagnetic in r²SCAN, unlike the real metal; the moments lower that metal by about 8 meV per Sr atom), fcc Pd (ferromagnetic in r²SCAN, unlike the real metal; the moments lower that metal by about 10 meV per Pd atom), diamond Ge and rhombohedral Sb.", "No lower state came from starting with parallel spins."]}, "run_times": {"relaxation_and_ground_state": ["The learned potential PET-MAD, first guess at the structure, which DFT may not use (10 atoms): 15 s on 4 vCPUs (AMD EPYC).", "r²SCAN single point, 5 runs (10 atoms): from 15 s (128 k-points, light settings) to 32 s (384 k-points) on 4 vCPUs (AMD EPYC), summing to 1.9 min.", "r²SCAN relaxation (10 atoms, 192 k-points, 4 steps): 13 s on 16 vCPUs (AMD EPYC).", "r²SCAN single point with band energies (10 atoms, 192 k-points, bands at 93 k-points): 15 s on 16 vCPUs (AMD EPYC).", "r²SCAN single point with density of states (10 atoms, 72 k-points, 576-point k-mesh for the density of states): 33 s on 4 vCPUs (AMD EPYC).", "r²SCAN+SOC single point with density of states (10 atoms, 72 k-points, 576-point k-mesh for the density of states): 75 s on 16 vCPUs (Intel Xeon).", "Together these used 38 vCPU-minutes."]}}